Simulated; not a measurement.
{"formula": "Ca2Rh4GeP3", "space_group": "P-4m2", "property": "plasma frequency and Fermi velocity", "method": {"name": "r²SCAN", "program": "The DFT code and BoltzTraP2 26.3.1", "known_error": "In our tests on 28 metals, its plasma frequencies missed the measured ones by 13% in the median and were mostly too high, most of all in the magnets Fe and FeSn, at 1.7 and 2.6 times the measured."}, "notes": ["BoltzTraP2 interpolated the bands from 315 irreducible k-points. The sums over the Fermi surface are at 300 K, without spin–orbit coupling. The plasma frequency is Drude's, unscreened. All electrons are taken to have one mean free path λ, which isn't calculated. Correlations that make electrons heavier are left out."], "values": {"plasma_frequency_eV": 3.81, "rms_fermi_velocity_1e5_m_per_s": 5.03, "resistivity_times_mean_free_path_1e-16_ohm_m2": 17.8, "lowest_plasma_frequency_eV": 2.2, "highest_plasma_frequency_eV": 4.4, "resistivity_times_mean_free_path_along_best_axis_1e-16_ohm_m2": 13.3, "resistivity_times_mean_free_path_along_worst_axis_1e-16_ohm_m2": 55.7}, "structure": {"cell": {"a": 4.07, "c": 9.856}, "sites": [["Ca", "2g", 0, 0.5, 0.2527], ["Rh", "1a", 0, 0, 0], ["Rh", "1b", 0.5, 0.5, 0], ["Rh", "2g", 0, 0.5, 0.6314], ["Ge", "1c", 0.5, 0.5, 0.5], ["P", "1d", 0, 0, 0.5], ["P", "2g", 0, 0.5, 0.8672]], "relaxed_in": "r²SCAN", "starting_structure": "a calculated one from the Alexandria database"}, "ground_state": {"method": "r²SCAN", "program": "dft", "energy_above_hull_meV_per_atom": 83, "magnetic_order": "none"}, "notes_on_the_results": {"notes": ["The plasma frequency is 4.40 eV in the ab plane and 2.20 along c, with a root mean square of 3.81. On their own k-mesh, these sums have 0.36 states per eV and atom at the Fermi level.", "The resistivity times λ is 13.3 × 10⁻¹⁶ Ω m² in the ab plane and 55.7 along c, with a harmonic mean of 17.8."]}, "run_times": {"this_property": ["r²SCAN single point with band energies (10 atoms, 256 k-points, bands at 56 k-points): 19 s on 4 vCPUs (AMD EPYC).", "r²SCAN single point with band energies, 4 runs (10 atoms, 256 k-points): from 13 s (bands at 135 k-points) to 29 s (bands at 320 k-points) on 16 vCPUs (AMD EPYC), summing to 78 s.", "BoltzTraP2, band interpolation and Boltzmann transport, 3 runs (10 atoms, 8 bands): from 5 s (56 irreducible k-points) to 5 s (315 irreducible k-points) on 4 vCPUs (AMD EPYC), summing to 15 s.", "Together these used 23 vCPU-minutes."]}}